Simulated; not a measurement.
{"formula": "BaRhPdSn2", "space_group": "P4/nmm", "property": "electron–phonon coupling and superconductivity", "method": {"name": "Harmonic phonons and their coupling to the electrons by linear response in PBEsol, with spin–orbit coupling, and then the isotropic Eliashberg equations, with an assumed μ* of 0.13, the conventional value (arXiv:cond-mat/9604124), which we take at the phonons' root mean square energy", "program": "dft", "known_error": "In our tests on 11 heavy superconductors it gave 0.4 to 3.4 times the measured transition temperatures, and typically 0.8 times."}, "notes": ["The mesh of phonons stands for a supercell 11 Å wide. The electrons' smearing of 0.4 eV, with which the phonons were calculated, can hide a weak charge-density wave. For the sums over the Fermi surface, the phonons and their coupling were interpolated onto a much denser mesh.", "A transition temperature of zero means that none was found down to 0.1 K.", "It's in PBEsol since we don't run r²SCAN's linear response with spin–orbit coupling."], "caution": "Some of these results are doubtful; see the notes after them.", "structure": {"origin_choice": 2, "cell": {"a": 4.597, "c": 11.303}, "sites": [["Ba", "2c", 0.25, 0.25, 0.2464], ["Rh", "2a", 0.75, 0.25, 0], ["Pd", "2c", 0.25, 0.25, 0.6327], ["Sn", "2b", 0.75, 0.25, 0.5], ["Sn", "2c", 0.25, 0.25, 0.8828]], "relaxed_in": "r²SCAN", "starting_structure": "a calculated one from the Open Quantum Materials Database"}, "values": {"electron_phonon_coupling_lambda": 0.35, "lambda_by_the_element_that_moves": {"Ba": 0.09, "Rh": 0.06, "Pd": 0.07, "Sn": 0.13}, "three_lowest_branches_share_of_lambda_percent": 28, "most_strongly_coupled_share_of_the_zone_that_gives_half_of_lambda_percent": 45, "superconducting_temperature_K": 0.0, "superconducting_temperature_at_other_mu_star_K": {"0.10": 0.18, "0.16": 0}, "superconducting_temperature_anisotropic_K": 0.0, "sommerfeld_coefficient_with_phonon_enhancement_mJ_per_K2_per_mol_of_formula_units": 7.4, "states_of_both_spins_at_fermi_level_per_eV_per_atom": 0.47, "plasma_energy_eV": 3.8, "root_mean_square_fermi_speed_1e6_m_per_s": 0.53, "coupling_weighted_logarithmic_mean_phonon_energy_meV": 9.5, "coupling_weighted_root_mean_square_phonon_energy_meV": 12, "lambda_times_mean_square_phonon_energy_meV2": 49, "phonon_energy_below_which_half_of_lambda_lies_meV": 9.4, "highest_phonon_energy_meV": 25}, "ground_state": {"method": "r²SCAN", "program": "dft", "energy_above_hull_meV_per_atom": 2, "magnetic_order": "none"}, "notes_on_the_results": {"notes": ["The values aren't for the structure given, but for the one to which it relaxes again in PBEsol without spin–orbit coupling, where its volume is 3.2% smaller.", "With an eighth of the points on the mesh for the Fermi surface, λ comes out within 1%. The full mesh's density of states is within 3% of the converged one. The phonons' own mesh wasn't refined. The phonons were calculated directly at none of the wavevectors that would double the primitive cell, so an instability there could be missed."]}, "run_times": {"this_property": ["PBEsol single point, 2 runs (10 atoms): 5 s (36 k-points) and 15 s (384 k-points) on 4 vCPUs (Intel Xeon).", "PBEsol relaxation (10 atoms, 192 k-points, 6 steps): 19 s on 4 vCPUs (Intel Xeon).", "PBEsol+SOC DFPT electron–phonon coupling with its ground state, Boltzmann resistivity and Eliashberg equations (10 atoms, 243 k-points, 9-point q-mesh, 4,608-point fine k- and q-mesh): 2.3 h on 60 vCPUs (Intel Xeon).", "Together these used 137 vCPU-hours."]}}